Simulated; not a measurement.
{"formula": "Zn2SnO4", "space_group": "Imma", "property": "Seebeck coefficient against doping and temperature", "of": {"carriers": "electrons"}, "method": {"name": "Boltzmann equation at a constant relaxation time, on r²SCAN's bands with spin–orbit coupling", "program": "The DFT code and BoltzTraP2 26.3.1"}, "notes": ["BoltzTraP2 interpolated the bands from 181 k-points that symmetry leaves distinct, and misses further points near the edges by about 1 meV.", "Each mass is that of one parabolic band with as many electrons and the same conductivity or Seebeck coefficient.", "The values without an axis are for grains of all orientations side by side.", "While one sign of carrier conducts, the coefficient depends on how the relaxation time changes with energy, and not on its length. The second set of values has scattering in proportion to the density of states, which in doped crystals missed measurements by more, nearly always falling short, and sometimes had the wrong sign.", "The highest power factor is sought among the dopings of 10¹⁷ to 10²¹ per cm³ that give the coefficient the carriers' own sign, and leave the Fermi level within 0.5 eV of the gap.", "Doping only moves the Fermi level in the static crystal's bands, which is crude at 10²¹ per cm³. Phonon drag and polarons are left out, and whether the crystal can be so doped or so heated isn't calculated.", "The remaining notes are on the crystal's structure and ground state.", "The gap of an oxide of Zn, Cd, In or tetravalent Sn in r²SCAN is often half the real one."], "caution": "Some of these results are doubtful; see the notes after them.", "values": {"net_doping_per_cm3": [1e+18, 1e+19, 1e+20, 1e+21], "seebeck_coefficient_microvolt_per_K": {"300 K": [-314, -136, -36, null], "600 K": [-404, -214, -71, null], "900 K": [-458, -264, -102, null]}, "seebeck_coefficient_with_scattering_by_density_of_states_microvolt_per_K": {"300 K": [-265, -99, -19, null], "600 K": [-354, -168, -40, null], "900 K": [-406, -214, -63, null]}, "seebeck_coefficient_by_axis_microvolt_per_K": {"a": {"300 K": [-314, -136, -36, null], "600 K": [-404, -213, -70, null], "900 K": [-458, -264, -102, null]}, "b": {"300 K": [-314, -136, -36, null], "600 K": [-404, -214, -71, null], "900 K": [-459, -265, -103, null]}, "c": {"300 K": [-314, -136, -36, null], "600 K": [-404, -214, -71, null], "900 K": [-458, -264, -102, null]}}, "conductivity_over_relaxation_time_1e18_per_ohm_m_s": {"300 K": [0.11, 1.1, 9.7, null], "600 K": [0.11, 1.1, 9.6, null], "900 K": [0.1, 1.0, 9.4, null]}, "conductivity_over_relaxation_time_by_axis_1e18_per_ohm_m_s": {"a": {"300 K": [0.11, 1.1, 9.6, null], "600 K": [0.11, 1.0, 9.4, null], "900 K": [0.1, 1.0, 9.2, null]}, "b": {"300 K": [0.11, 1.1, 9.8, null], "600 K": [0.11, 1.1, 9.7, null], "900 K": [0.1, 1.0, 9.5, null]}, "c": {"300 K": [0.11, 1.1, 9.8, null], "600 K": [0.11, 1.1, 9.7, null], "900 K": [0.1, 1.0, 9.5, null]}}, "undoped_seebeck_coefficient_microvolt_per_K": {"900 K": -710}, "undoped_seebeck_coefficient_with_scattering_by_density_of_states_microvolt_per_K": {"900 K": -840}, "undoped_seebeck_coefficient_by_axis_microvolt_per_K": {"a": {"900 K": -434}, "b": {"900 K": -878}, "c": {"900 K": -887}}, "undoped_conductivity_over_relaxation_time_1e18_per_ohm_m_s": {"900 K": 0.0007}, "undoped_conductivity_over_relaxation_time_by_axis_1e18_per_ohm_m_s": {"a": {"900 K": 0.00081}, "b": {"900 K": 0.00065}, "c": {"900 K": 0.00065}}, "undoped_carriers_of_each_sign_per_cm3": {"900 K": 6200000000000000.0}, "fermi_level_above_the_conduction_band_bottom_eV": {"300 K": [-0.03, 0.06, 0.29, null], "600 K": [-0.11, 0.03, 0.29, null], "900 K": [-0.22, -0.03, 0.27, null]}, "conductivity_mass_in_electron_masses": {"300 K": [0.25, 0.26, 0.29, null], "600 K": [0.26, 0.27, 0.29, null], "900 K": [0.27, 0.27, 0.3, null]}, "seebeck_mass_in_electron_masses": {"300 K": [0.25, 0.25, 0.26, null], "600 K": [0.25, 0.25, 0.26, null], "900 K": [0.25, 0.25, 0.27, null]}, "highest_power_factor_over_relaxation_time_1e10_W_per_m_K2_s": {"300 K": 2.0, "600 K": 5.6, "900 K": 10}, "doping_at_that_power_factor_per_cm3": {"300 K": 1e+19, "600 K": 3e+19, "900 K": 6e+19}, "seebeck_coefficient_at_that_power_factor_microvolt_per_K": {"300 K": -134, "600 K": -134, "900 K": -134}, "gap_of_these_bands_eV": 1.59}, "structure": {"cell": {"a": 5.996, "b": 6.236, "c": 8.672}, "sites": [["Zn", "4c", 0.25, 0.25, 0.25], ["Zn", "4e", 0, 0.25, 0.641], ["Sn", "4a", 0, 0, 0], ["O", "8h", 0, 0.0168, 0.2348], ["O", "8i", 0.2332, 0.25, 0.0008]], "relaxed_in": "r²SCAN", "starting_structure": "a calculated one from the Materials Project"}, "ground_state": {"method": "r²SCAN", "program": "dft", "energy_above_hull_meV_per_atom": 19, "magnetic_order": "none"}, "notes_on_the_results": {"notes": ["The bands have a gap of 1.59 eV, against a gap of 1.58 eV without spin–orbit coupling.", "Within 0.3 eV of their bottom, the conduction bands have minima at Γ (one valley).", "The undoped values hang on the gap, and the coefficient above all on the assumption that electrons and holes have the same relaxation time. At 900 K they hold only for a perfect crystal, since a real one's defects can outnumber so few carriers. At 900 K the coefficient can be tens of μV/K off, since the sums count no state over 18 kT from the Fermi level. At 300 and 600 K the gap is too wide for the sums to give them.", "A null Seebeck coefficient at one doping is where the Fermi level would lie over 0.5 eV beyond the gap, which wasn't calculated.", "The remaining notes are on the crystal's structure and ground state.", "Learned potentials relaxed some other structures of this formula and put them higher, and DFT didn't calculate them, so one may still be lower."], "on_the_method": {"known_error": "In our only tests with gaps over 1 eV in r²SCAN, on three oxides and TiCoSb, whose gaps reach 2.2 eV, it fell short of all 14 measured coefficients, typically by a third."}}, "run_times": {"this_property": ["r²SCAN+SOC single point with band energies, 3 runs (14 atoms, 4×4×4 k-mesh): from 13 s (bands at 21 k-points) to 27 s (bands at 138 k-points) on 16 vCPUs (AMD EPYC), summing to 60 s.", "BoltzTraP2, band interpolation and Boltzmann transport (14 atoms, 7 bands, 181 irreducible k-points): 6 s on 4 vCPUs (AMD EPYC).", "BoltzTraP2, band interpolation and search for valleys (14 atoms, 7 bands, 181 irreducible k-points): 4 s on 4 vCPUs (AMD EPYC).", "Together these used 17 vCPU-minutes."]}}